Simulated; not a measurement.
{"material": "amorphous Si₀.₆B₀.₄O₀.₇₂N₀.₇₂ on 4H-SiC", "family": "amorphous insulators on GaN and silicon carbide", "design": {"channel": "4H-SiC", "host": "Si", "guest": "B", "share": 0.4, "nitrogen": 0.5}, "what": "one cell of amorphous Si₀.₆B₀.₄O₀.₇₂N₀.₇₂", "formula": "B22N40O39Si33", "method": "Quenched from the melt with the learned potential PET-MAD, which also gave the vibrations, and relaxed with its cell in r²SCAN (our DFT code). The gap with vibrations is from one snapshot, so its difference from the gap at rest is noisy. A gap is at Γ. It passes over one filled level for every 20 anions, and up to as many empty ones that are spread over fewer than ten atoms. The optical permittivity is from r²SCAN in VASP.", "check_against_measurements": {"summary": "Barriers for holes were compared with 18 photoemission values from three groups, mostly of simple oxides on GaN. A change of insulator within one group's values was 0.63 eV off, against 1.03 eV for predicting no change, but among the metal oxides alone it was hardly better than predicting no change. Barriers for electrons failed the same check (1.6 eV off, no better than no change), and oxynitrides, the interface's own dipole and the other properties are unchecked.", "properties": {"barrier for holes": {"bar": "missed, with an error in a change of 0.63 eV, where 0.5 was allowed and predicting no change gives 1.03", "least_change_taken_as_resolved": "0.65 eV"}}, "failed": {"barrier for electrons": "an error in a change of 1.63 eV, against a bar of 0.50 and 1.60 for predicting no change"}}, "known_limit": "Against 12 measured cases on GaN and SiC, ten of this method's conduction edges were within about 0.8 eV, as often high as low. MgO's was about 3 eV too low, and that of an oxide of Al and Ti 1.5 eV too high. So a change in the barrier for electrons between insulators was no better than predicting none.", "caveats": ["By our own rule, a cell is partly crystallised if its cations' strongest Bragg peak is over half a perfect crystal's. Glassy ones have 0.15 to 0.4 of it, and some lie between.", "The hybrid's gaps of these glasses can miss those of real films by about 2 eV either way. Silica's is 9.9 eV against a measured 8.9 (Afanas'ev and Stesmans, 2000), and MgO's barriers on GaN are 2.3 eV for holes and 0.1 for electrons, against a measured 1.2 and 2.8 (Supardan and colleagues, 2019)."], "quench_ps": 13.8, "partly_crystallised": false, "density_g_cm3": 2.119, "optical_permittivity_zz": 2.622, "gap_ev": {"r2scan": 4.109, "hse06": 5.02, "dielectric_dependent_pbe0": 7.002, "dielectric_dependent_pbe0_with_vibrations": 6.776}, "cations": {"B": {"anions_around": 2.955, "median_bond_angstrom": 1.439}, "Si": {"anions_around": 4.0, "median_bond_angstrom": 1.69}}, "largest_force_left_ev_angstrom": 0.038, "structure_from_learned_potential": {"lattice_angstrom": [[12.28, 0.0, 0.0], [0.0, 12.28, 0.0], [0.0, 0.0, 12.28]], "sites_fractional": [["Si", 0.1388, 0.8372, 0.1233], ["Si", 0.5985, 0.0479, 0.5983], ["N", 0.9786, 0.9456, 0.6948], ["N", 0.0879, 0.9235, 0.5425], ["O", 0.139, 0.3257, 0.6115], ["N", 0.7613, 0.5002, 0.7245], ["Si", 0.1416, 0.3857, 0.4868], ["Si", 0.8911, 0.0065, 0.7829], ["B", 0.7389, 0.1236, 0.9992], ["O", 0.9389, 0.0014, 0.9044], ["O", 0.3439, 0.1544, 0.8737], ["B", 0.0793, 0.2086, 0.2295], ["O", 0.1153, 0.1309, 0.5278], ["Si", 0.9392, 0.7944, 0.2513], ["O", 0.4383, 0.78, 0.9251], ["O", 0.1828, 0.8056, 0.698], ["Si", 0.9773, 0.334, 0.3182], ["N", 0.0128, 0.3564, 0.4525], ["B", 0.8064, 0.0731, 0.4824], ["N", 0.3094, 0.3955, 0.2742], ["N", 0.4795, 0.428, 0.7326], ["O", 0.614, 0.2072, 0.3439], ["N", 0.8991, 0.0005, 0.5029], ["B", 0.9023, 0.1174, 0.3272], ["N", 0.5544, 0.9053, 0.8269], ["O", 0.6637, 0.0666, 0.9381], ["N", 0.2205, 0.9539, 0.1233], ["Si", 0.1476, 0.0636, 0.0777], ["Si", 0.3854, 0.5105, 0.2367], ["O", 0.3541, 0.431, 0.9207], ["O", 0.8934, 0.2576, 0.616], ["Si", 0.2186, 0.3237, 0.7239], ["B", 0.8789, 0.2448, 0.7263], ["N", 0.1061, 0.5193, 0.297], ["N", 0.1986, 0.5123, 0.5009], ["B", 0.239, 0.1824, 0.8906], ["Si", 0.1771, 0.4224, 0.2185], ["B", 0.951, 0.7352, 0.4729], ["Si", 0.2151, 0.5539, 0.635], ["N", 0.3107, 0.608, 0.2984], ["O", 0.3934, 0.527, 0.1059], ["O", 0.7748, 0.9423, 0.7942], ["Si", 0.169, 0.0155, 0.4852], ["B", 0.2827, 0.7561, 0.6842], ["O", 0.8906, 0.0011, 0.3015], ["Si", 0.0627, 0.8352, 0.6468], ["B", 0.4117, 0.7247, 0.8303], ["B", 0.6957, 0.503, 0.6469], ["N", 0.9761, 0.2123, 0.9597], ["Si", 0.9182, 0.5465, 0.9694], ["N", 0.8094, 0.0659, 0.0806], ["Si", 0.9325, 0.0817, 0.0078], ["Si", 0.6589, 0.9975, 0.8243], ["B", 0.7967, 0.4395, 0.3799], ["O", 0.803, 0.3797, 0.4747], ["B", 0.536, 0.4485, 0.6488], ["N", 0.8868, 0.4421, 0.3023], ["O", 0.1643, 0.9896, 0.3585], ["O", 0.5448, 0.3647, 0.4335], ["O", 0.5012, 0.1397, 0.582], ["O", 0.1117, 0.7912, 0.9959], ["O", 0.5108, 0.514, 0.2763], ["O", 0.9226, 0.5375, 0.8381], ["Si", 0.3793, 0.4864, 0.8024], ["N", 0.6803, 0.6397, 0.1823], ["Si", 0.7929, 0.9683, 0.1871], ["Si", 0.6326, 0.0769, 0.3657], ["B", 0.9831, 0.9732, 0.5809], ["B", 0.6187, 0.4427, 0.4579], ["N", 0.2628, 0.4576, 0.7252], ["O", 0.2388, 0.6035, 0.9619], ["Si", 0.2233, 0.0226, 0.2461], ["B", 0.2354, 0.691, 0.2573], ["N", 0.163, 0.1291, 0.9596], ["O", 0.0369, 0.585, 0.0191], ["N", 0.2343, 0.2953, 0.4332], ["O", 0.6416, 0.0775, 0.7188], ["N", 0.1674, 0.2649, 0.8396], ["O", 0.2034, 0.441, 0.09], ["Si", 0.8729, 0.3073, 0.9334], ["O", 0.4, 0.9748, 0.9293], ["N", 0.3892, 0.0232, 0.7342], ["N", 0.6916, 0.0559, 0.4954], ["O", 0.1744, 0.7172, 0.3558], ["Si", 0.4664, 0.9048, 0.7158], ["Si", 0.9674, 0.5617, 0.3153], ["B", 0.5275, 0.27, 0.3782], ["Si", 0.198, 0.5872, 0.3822], ["O", 0.8335, 0.635, 0.0249], ["O", 0.6892, 0.0141, 0.2628], ["N", 0.9713, 0.1929, 0.2826], ["O", 0.2943, 0.6595, 0.63], ["Si", 0.2987, 0.5002, 0.0185], ["O", 0.8855, 0.4189, 0.0052], ["O", 0.0203, 0.0335, 0.0877], ["B", 0.8736, 0.4657, 0.7563], ["N", 0.2992, 0.2251, 0.6563], ["Si", 0.6342, 0.5545, 0.2657], ["N", 0.3849, 0.7945, 0.7343], ["N", 0.2041, 0.7128, 0.1496], ["Si", 0.1421, 0.6653, 0.0289], ["O", 0.8701, 0.1353, 0.7574], ["N", 0.922, 0.8207, 0.3939], ["N", 0.8749, 0.3379, 0.7974], ["N", 0.4159, 0.2342, 0.3664], ["O", 0.4058, 0.615, 0.8247], ["Si", 0.9875, 0.5979, 0.5936], ["N", 0.3087, 0.0772, 0.5051], ["Si", 0.2229, 0.2075, 0.5404], ["O", 0.7668, 0.2285, 0.9715], ["Si", 0.3972, 0.0961, 0.3873], ["B", 0.9068, 0.9329, 0.4049], ["N", 0.1657, 0.1391, 0.1955], ["N", 0.9137, 0.6579, 0.2326], ["Si", 0.8026, 0.6856, 0.1456], ["O", 0.5117, 0.0308, 0.3934], ["O", 0.098, 0.5975, 0.6698], ["N", 0.0456, 0.8581, 0.2129], ["N", 0.6912, 0.491, 0.3739], ["N", 0.9348, 0.4763, 0.6372], ["N", 0.8177, 0.8329, 0.1761], ["O", 0.3476, 0.0403, 0.281], ["O", 0.5365, 0.928, 0.6053], ["O", 0.8271, 0.1503, 0.4028], ["N", 0.9667, 0.6179, 0.4484], ["B", 0.3771, 0.0503, 0.8488], ["B", 0.4665, 0.8868, 0.9055], ["N", 0.0844, 0.3245, 0.2293], ["Si", 0.3806, 0.1169, 0.6328], ["B", 0.3222, 0.3107, 0.3564], ["B", 0.0857, 0.2111, 0.919], ["N", 0.6114, 0.481, 0.5707], ["Si", 0.913, 0.3711, 0.5514], ["N", 0.9721, 0.7411, 0.5925]]}, "structure_after_r2scan": {"lattice_angstrom": [[12.546, -0.025, 0.187], [-0.025, 12.068, -0.099], [0.187, -0.099, 12.16]], "sites_fractional": [["Si", 0.1377, 0.8352, 0.1165], ["Si", 0.5966, 0.0535, 0.6057], ["N", 0.9735, 0.9475, 0.6985], ["N", 0.0847, 0.9287, 0.5451], ["O", 0.1378, 0.3284, 0.6115], ["N", 0.76, 0.4979, 0.7253], ["Si", 0.142, 0.386, 0.4857], ["Si", 0.8836, 0.0049, 0.7886], ["B", 0.7413, 0.1226, 0.0077], ["O", 0.9317, 0.9992, 0.9092], ["O", 0.3386, 0.1625, 0.875], ["B", 0.0837, 0.2037, 0.2357], ["O", 0.12, 0.1323, 0.5139], ["Si", 0.9426, 0.7948, 0.254], ["O", 0.4315, 0.7806, 0.9266], ["O", 0.1806, 0.8146, 0.7028], ["Si", 0.9815, 0.3333, 0.3186], ["N", 0.0158, 0.3568, 0.4529], ["B", 0.804, 0.0789, 0.4885], ["N", 0.3112, 0.3943, 0.2673], ["N", 0.4767, 0.4151, 0.7256], ["O", 0.6123, 0.2108, 0.3484], ["N", 0.8964, 0.005, 0.5079], ["B", 0.9023, 0.1174, 0.3315], ["N", 0.5479, 0.9101, 0.8317], ["O", 0.665, 0.0653, 0.9494], ["N", 0.2198, 0.9514, 0.1149], ["Si", 0.1468, 0.0654, 0.0808], ["Si", 0.3869, 0.5114, 0.2296], ["O", 0.3546, 0.4252, 0.9127], ["O", 0.89, 0.2545, 0.615], ["Si", 0.215, 0.3264, 0.7215], ["B", 0.8751, 0.244, 0.7272], ["N", 0.1083, 0.5183, 0.2953], ["N", 0.1982, 0.5157, 0.4978], ["B", 0.2351, 0.1892, 0.8922], ["Si", 0.1807, 0.4198, 0.2157], ["B", 0.9565, 0.7353, 0.4768], ["Si", 0.2151, 0.5569, 0.6338], ["N", 0.3095, 0.6103, 0.2912], ["O", 0.3933, 0.5279, 0.0973], ["O", 0.768, 0.9422, 0.7973], ["Si", 0.1709, 0.011, 0.4805], ["B", 0.279, 0.7635, 0.6877], ["O", 0.8894, 0.0001, 0.3054], ["Si", 0.0626, 0.8405, 0.6512], ["B", 0.4083, 0.7244, 0.83], ["B", 0.7001, 0.494, 0.6447], ["N", 0.9746, 0.2148, 0.9597], ["Si", 0.9203, 0.5487, 0.9686], ["N", 0.8112, 0.0668, 0.0879], ["Si", 0.9327, 0.0844, 0.0124], ["Si", 0.6545, 0.9998, 0.831], ["B", 0.7987, 0.4354, 0.3776], ["O", 0.8076, 0.3819, 0.4754], ["B", 0.5384, 0.4383, 0.6445], ["N", 0.891, 0.4389, 0.3008], ["O", 0.1784, 0.9705, 0.356], ["O", 0.5322, 0.3712, 0.43], ["O", 0.5, 0.1438, 0.5863], ["O", 0.1141, 0.7873, 0.9882], ["O", 0.5103, 0.5153, 0.2672], ["O", 0.9179, 0.5423, 0.8368], ["Si", 0.3804, 0.483, 0.7939], ["N", 0.6875, 0.6357, 0.1848], ["Si", 0.7952, 0.9682, 0.1937], ["Si", 0.633, 0.0796, 0.3717], ["B", 0.979, 0.977, 0.5844], ["B", 0.6168, 0.4372, 0.454], ["N", 0.265, 0.4602, 0.7203], ["O", 0.2404, 0.5989, 0.9531], ["Si", 0.2309, 0.0148, 0.2419], ["B", 0.2351, 0.6922, 0.2505], ["N", 0.1607, 0.1369, 0.9647], ["O", 0.0401, 0.5797, 0.0126], ["N", 0.2373, 0.2971, 0.4297], ["O", 0.6376, 0.0833, 0.7273], ["N", 0.1638, 0.2691, 0.8398], ["O", 0.2072, 0.438, 0.0856], ["Si", 0.8723, 0.3081, 0.9354], ["O", 0.3926, 0.9802, 0.9314], ["N", 0.3854, 0.0262, 0.7352], ["N", 0.6901, 0.0612, 0.5013], ["O", 0.1751, 0.7216, 0.3514], ["Si", 0.464, 0.9078, 0.7193], ["Si", 0.9708, 0.5599, 0.3156], ["B", 0.5221, 0.2716, 0.376], ["Si", 0.1972, 0.5899, 0.3786], ["O", 0.8416, 0.6418, 0.0265], ["O", 0.6912, 0.0133, 0.2688], ["N", 0.976, 0.1894, 0.2878], ["O", 0.2893, 0.6666, 0.6284], ["Si", 0.3007, 0.4978, 0.0118], ["O", 0.8845, 0.4221, 0.008], ["O", 0.0206, 0.0412, 0.0912], ["B", 0.8706, 0.4662, 0.7566], ["N", 0.2942, 0.225, 0.6534], ["Si", 0.6348, 0.5464, 0.2618], ["N", 0.3795, 0.7984, 0.7379], ["N", 0.2014, 0.71, 0.1431], ["Si", 0.1437, 0.6605, 0.0218], ["O", 0.8636, 0.1346, 0.7612], ["N", 0.9268, 0.8212, 0.3987], ["N", 0.8725, 0.3387, 0.799], ["N", 0.4153, 0.2322, 0.3586], ["O", 0.4093, 0.6131, 0.8176], ["Si", 0.9915, 0.5964, 0.5966], ["N", 0.3112, 0.0746, 0.502], ["Si", 0.2271, 0.2055, 0.534], ["O", 0.7693, 0.2289, 0.9788], ["Si", 0.4, 0.0915, 0.3805], ["B", 0.9067, 0.9344, 0.4105], ["N", 0.1705, 0.1339, 0.2041], ["N", 0.9164, 0.6559, 0.235], ["Si", 0.8078, 0.6851, 0.1513], ["O", 0.5133, 0.0301, 0.3928], ["O", 0.0982, 0.594, 0.6734], ["N", 0.0438, 0.8602, 0.2062], ["N", 0.6905, 0.4762, 0.3659], ["N", 0.9346, 0.4759, 0.639], ["N", 0.8214, 0.831, 0.1844], ["O", 0.3537, 0.0316, 0.2735], ["O", 0.5376, 0.9303, 0.6092], ["O", 0.8253, 0.1539, 0.4053], ["N", 0.9718, 0.6168, 0.45], ["B", 0.3714, 0.0558, 0.8507], ["B", 0.4588, 0.8903, 0.9096], ["N", 0.0886, 0.3206, 0.2276], ["Si", 0.3789, 0.1183, 0.6319], ["B", 0.3234, 0.31, 0.3502], ["B", 0.0837, 0.2153, 0.921], ["N", 0.6179, 0.4709, 0.5695], ["Si", 0.9135, 0.3699, 0.551], ["N", 0.9784, 0.7408, 0.5968]]}, "run_times": ["r²SCAN and HSE06 on the channel's crystal in our DFT code (8 atoms): 8 s on 16 vCPUs (Intel Xeon).", "melt, quench and vibrations of the glass with PET-MAD, 6 runs (134 atoms): 2,565 to 3,136 s each on 4 vCPUs (AMD EPYC).", "r²SCAN relaxation of the glass in our DFT code, 6 runs (134 atoms): 119 to 272 s each on 16 vCPUs (AMD EPYC).", "levels of the glass in our DFT code, once with HSE06 and twice with dielectric-dependent PBE0, 6 runs (134 atoms): 158 to 208 s each on 16 vCPUs (AMD EPYC).", "melt and quench of the insulator on the channel with PET-MAD, 10 runs (307 atoms): 1,135 to 2,115 s each on 16 vCPUs (AMD EPYC, Intel Xeon).", "r²SCAN relaxation of the stack in our DFT code, 10 runs (403 atoms): 185 to 526 s each on 16 vCPUs (AMD EPYC, Intel Xeon)."]}